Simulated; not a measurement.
{"formula": "Ti2GaN", "space_group": "P6_3/mmc", "property": "the elastic constants, and the bulk, shear and Young's moduli", "method": {"name": "small strains, starting from the crystal as relaxed in r²SCAN+D4", "program": "our DFT code", "run_in": "r²SCAN+D4", "as_run": ["Our DFT code strained the relaxed crystal, in r²SCAN+D4."], "in_general": "The cell is strained slightly along each independent direction, its atoms are relaxed, and the elastic constants are read from the stresses, in the ground state's own method and magnetic order. The moduli are Hill's means for a dense polycrystal at 0 K. They say how a perfect crystal gives at first, and nothing of when it yields or breaks. Our DFT code, VASP or ABINIT gives the forces and stresses, and our own scripts fit the constants to them. Outside our DFT code they also relax the atoms, and they correct VASP's stress for its cutoff."}, "notes": ["Our DFT code strained the relaxed crystal, in r²SCAN+D4."], "values": {"bulk_modulus_in_GPa": 175, "shear_modulus_in_GPa": 123, "Young's_modulus_in_GPa": 299}, "structure": {"cell": {"a": 2.99, "c": 13.211}, "sites": [["Ti", "4f", "1/3", "2/3", 0.587], ["Ga", "2c", "1/3", "2/3", 0.25], ["N", "2a", 0, 0, 0]], "relaxed_in": "r²SCAN+D4", "starting_structure": "a calculated one from the Materials Project"}, "notes_on_the_results": {"notes": ["Elastic constants in GPa (atoms relaxed under strains of about 2%, x along a and y in the plane of a and b): C₁₁ = 333, C₁₂ = 83.7, C₁₃ = 108, C₃₃ = 310, C₄₄ = 134.", "A polycrystal, by Hill's mean: bulk modulus 175 GPa, shear modulus 123 GPa, Young's modulus 299 GPa, Poisson's ratio 0.22.", "A scan of these strained cells with the program dftd4 found no sharp step in D4."]}, "run_times": {"this_calculation": ["Our DFT code, r²SCAN+D4 relaxation in a fixed cell for the elastic constants, 5 runs (8 atoms, 2,645 k-points): from 8 s (2 steps) to 2.6 min (5 steps) on 16 vCPUs, summing to 4.2 min.", "dftd4, D4 dispersion coefficients under strain (8 atoms): 1 s on 4 vCPUs (Intel Xeon).", "Together these used 67 vCPU-minutes."]}}